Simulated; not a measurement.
{"step": "Al(hfac)(CH3)* → Al(hfac)* + CH3*", "abbreviations": {"hfac": "hexafluoroacetylacetonate, C5HO2F6"}, "face": "Ru(0001)", "about": "Part of a network of reactions for the thermal atomic layer deposition of Ru on itself. The slab was cut from the crystal at rev-vdW-DF2's lattice (a = 2.711, c = 4.276 Å), and is 6.4 Å thick, with its lowest 50% of atoms held. In rev-vdW-DF2's tests of this slab with Cl, CO and an adatom, a finer k-mesh than the energies' moved an energy of adsorption by up to 0.01 eV (0.5%), a wider cell (where the site was the same) by 0.01 eV (0.6%), and more held layers by 0.07 eV (3.3%), where the percentages are of those energies' mean size.", "method": "Plane-wave PAW DFT in our DFT code. rev-vdW-DF2 made the structures and vibrations, from starts that learned potentials proposed, and r²SCAN+rVV10, optB88-vdW and RPBE are single points on those structures. optB88-vdW is close kin to rev-vdW-DF2, so their agreement shows little, and RPBE has no dispersion, so it binds large fragments too weakly. A star marks what is adsorbed. Each fragment is alone in its cell on a clean face, where a film that grows is crowded and rough. Energies are electronic, with no zero-point energy unless they say so. The slab is Ru100, with its lowest 50 atoms held, in a cell of 1.59 nm² by 25 Å, with a dipole correction. Its k-mesh is 2×2 shifted for structures and 3×3 shifted for energies, which are extrapolated from a Gaussian smearing of 0.2 eV. Each energy had a search for lower electronic states. rev-vdW-DF2's also tested for a magnet, and the other methods have spin only where it found one. Wavenumbers are with the slab held still, so by the reduced mass the stretch of a bond to one of its atoms is too low, by up to about half where that atom is much the lighter. Reactants and products are each at their lowest found, and apart, from runs that aren't among those timed here. Atoms count as bonded within 1.22 times the sum of their covalent radii plus 0.1 Å, and hollows of different stacking aren't told apart.", "search": "The learned potential PET-MAD began 18 scans and 40 guesses with the bonds half made, and refined the lowest, which it also tried at 24 other places. Another learned potential climbed from 32 copies of the lowest tops. DFT tried 1 of the lowest paths, and a lower one may exist. Moves between sites and conformers are taken to be faster than the step. One calculator jumped between all these structures, which is the likely cause of any warning on its trajectory's energy.", "known_errors": ["Against 15 barriers of small molecules on Ru, Rh, Ir and NiAl, derived from measurements (three are those of functionals that match molecular beams, one of them RPBE), the mean absolute error was 0.41 eV (46% of the mean size) in rev-vdW-DF2, 0.50 (55%) in r²SCAN+rVV10, 0.35 (39%) in optB88-vdW and 0.16 (18%) in RPBE. On average rev-vdW-DF2 put the 7 from the gas 0.56 eV (77%) too low, the 5 splittings on the surface 0.29 eV (31%) too low and the 3 recombinations 0.28 eV (22%) too high. In rev-vdW-DF2, 29 differences between them of over 0.2 eV (0.87 on average) were 58% off, and 86% had the right sign. So rev-vdW-DF2 missed our pass mark (0.2 eV and 25%, with differences under 50% off and 85% right in sign). RPBE met it. Trends between faces are barely tested. No measured case had a halogen, a precursor or a large ligand, or was on Mo or a silicide.", "In all 26 whole reactions that were checked against tabulated enthalpies (of metal halides, carbonyls and RuO₄), all four methods put the way from the gaseous precursor to the film too far uphill, by a mean 1.6 to 1.9 eV a molecule (47% to 57% of the mean size). Their spread doesn't show this error, and how it's shared among the steps is unknown.", "A random 162 steps were searched again on PET-MAD alone, about three times as hard and from another seed. In rev-vdW-DF2 its top was over 0.1 eV lower (about 14% of a typical barrier) in 24, and that much higher in 11. Only 10 of the lower ones were converged saddles that lead to the products, and those were at most 0.5 eV lower.", "As a test of the program alone, VASP made r²SCAN+rVV10 single points on the same structures for 1099 steps of smaller fragments without spin. Its barriers differed from our DFT code's by a mean 0.004 eV (0.6% of their mean size), and by at most 0.03."], "outcome": "The top is a saddle that was converged on DFT's forces, with a negative curvature along its mode. DFT relaxations from its two sides gave the structures before and after it. Those could stop at 0.05 eV/Å, so either may be a shelf and no true minimum.", "top_above_the_reactants_eV": {"rev-vdW-DF2": 0.89, "r²SCAN+rVV10": 0.85, "optB88-vdW": 0.98, "RPBE": 1.15, "range": "0.30 eV, 31% of their mean size (0.13 eV without RPBE)"}, "reaction_energy_eV": {"rev-vdW-DF2": 0.13, "r²SCAN+rVV10": 0.1, "optB88-vdW": 0.29, "RPBE": 0.54, "range": "0.44 eV, 166% of their mean size (0.19 eV without RPBE)", "signs": "agree"}, "rates": {"about": "By transition-state theory, at kT/h over the highest in free energy of the top and the two sides, with no tunnelling, diffusion or count of equivalent paths. Where two fragments meet, a constant is per site, and is to be multiplied by both coverages. The adsorbate's atoms vibrate harmonically on a rigid slab, with imaginary modes and those under 50 cm⁻¹ raised to that, which understates the entropy of what is loosely bound.", "°C": [200, 300, 400], "forward": {"rev-vdW-DF2_zero_point_change_to_the_top_eV": -0.05, "rev-vdW-DF2_prefactor_over_the_top_at_300_°C_per_s": "7.9e+11", "log10_rate_constant_per_s": {"rev-vdW-DF2": [2.9, 4.5, 5.6], "r²SCAN+rVV10": [3.4, 4.9, 5.9], "optB88-vdW": [2.0, 3.7, 4.9], "RPBE": [0.2, 2.2, 3.6], "range": [3.2, 2.7, 2.3], "range_without_RPBE": [1.4, 1.2, 1.0]}}, "backward": {"rev-vdW-DF2_zero_point_change_to_the_top_eV": 0.01, "rev-vdW-DF2_prefactor_over_the_top_at_300_°C_per_s": "9.1e+12", "log10_rate_constant_per_s": {"rev-vdW-DF2": [4.6, 6.1, 7.1], "r²SCAN+rVV10": [4.8, 6.3, 7.3], "optB88-vdW": [5.5, 6.8, 7.7], "RPBE": [6.3, 7.5, 8.3], "range": [1.7, 1.4, 1.2], "range_without_RPBE": [0.9, 0.7, 0.6]}}}, "in_rev-vdW-DF2": {"apart": {"Al(hfac)(CH3)*": "Al to 3 Ru; O to 1 Ru (×2); C to 1 Ru (×3)", "Al(hfac)*": "Al to 3 Ru; O to 1 Ru (×2); C to 1 Ru (×3)", "CH3*": "C to 3 Ru"}, "along_the_path": {"before": {"eV_against_the_top_on_the_structures_mesh": -0.88, "parting_Al1–C2_Å": 1.95, "bonded": "Al to 3 Ru; O to 1 Ru (×2); C to 1 Ru (×3)"}, "top": {"eV_against_the_top_on_the_structures_mesh": 0.0, "parting_Al1–C2_Å": 2.46, "bonded": "Al to 3 Ru; C to 1 Ru (×4); O to 1 Ru"}, "after": {"eV_against_the_top_on_the_structures_mesh": -0.15, "parting_Al1–C2_Å": 3.01, "bonded": "Al to 3 Ru; C to 2 Ru; H to 1 Ru; O to 1 Ru; C to 1 Ru (×3)"}}, "at_the_top": {"bonds_to_the_slab_Å": {"Al1–Ru(s)": [2.41, 2.52, 2.63], "C2–Ru(s)": [2.21], "O6–Ru(s)": [2.17], "C7–Ru(s)": [2.22], "C8–Ru(s)": [2.22], "C10–Ru(s)": [2.18]}, "own_bonds_Å": {"Al1–C2": 2.46, "C2–H3": 1.15, "Al1–O6": 1.82, "O6–C7": 1.44, "C7–C8": 1.48, "C8–C10": 1.45, "Al1–O11": 1.78, "C10–O11": 1.41, "C10–C12": 1.52, "C12–F13": 1.36, "C12–F14": 1.35, "C12–F15": 1.37, "C7–C16": 1.52, "C16–F17": 1.35, "C16–F18": 1.37, "C16–F19": 1.35}, "bader_charge_e": -0.29, "bader_charges_e": {"Al1": 2.18, "C2": -0.4, "O6": -1.22, "C7": 0.35, "C8": -0.11, "C10": 0.41, "O11": -1.25, "C12": 1.72, "F13": -0.64, "F14": -0.61, "F15": -0.64, "C16": 1.73, "F17": -0.64, "F18": -0.62, "F19": -0.64}, "work_function_eV": {"clean": 5.29, "with_it": 5.06}, "d_band_centre_of_the_bonded_atoms_when_clean_eV": -1.46, "largest_move_of_a_slab_atom_Å": 0.19, "wavenumbers_cm-1": "205i 48 62 63 64 70 82 109 116 145 183 191 210 230 257 276 286 294 337 362 377 386 391 423 479 509 519 534 598 619 627 663 672 677 696 734 770 773 872 922 968 1040 1043 1081 1090 1129 1176 1205 1222 1239 1312 1379 1385 2435 2802 2981 3048", "structure_Å": "Al1 0.00 0.00 1.92; C2 0.39 2.42 2.16; H3 1.01 3.37 2.01; H4 -0.49 2.77 2.73; H5 1.07 1.91 2.88; O6 1.59 -0.88 2.05; C7 1.88 -2.28 2.10; C8 0.67 -3.13 2.18; H9 0.85 -4.12 2.60; C10 -0.70 -2.68 2.21; O11 -1.11 -1.33 2.34; C12 -1.65 -3.51 3.05; F13 -1.42 -4.85 2.94; F14 -1.56 -3.19 4.36; F15 -2.96 -3.30 2.69; C16 2.87 -2.50 3.23; F17 3.21 -3.80 3.36; F18 2.33 -2.11 4.43; F19 4.00 -1.77 3.07; Ru(s) -1.62 -0.82 0.02; Ru(s) 1.29 -0.77 -0.09; Ru(s) -0.19 1.65 0.17; Ru(s) 2.52 -3.05 0.12; Ru(s) -0.24 -3.18 0.15"}}, "notes": ["Whatever has over nine atoms other than H is in a wider cell than the rest. Each energy is taken against its own cell's clean slab."], "run_times": ["a search for a fragment's poses with the learned potential PET-MAD (119 atoms): 867 s on 16 vCPUs (AMD EPYC).", "a search for a step's saddles with the learned potential PET-MAD (119 atoms): 1,217 s on 16 vCPUs (Intel Xeon).", "rev-vdW-DF2 search for a saddle and its ends in our DFT code, with the learned potential PET-MAD choosing the steps (119 atoms): 1,306 s on 16 vCPUs (Intel Xeon).", "rev-vdW-DF2 relaxation of a slab in our DFT code (100 atoms): 82 s on 16 vCPUs (AMD EPYC).", "rev-vdW-DF2 single point on a slab in our DFT code, with a search for lower electronic states, 2 runs (100 atoms): 47 to 779 s each on 16 vCPUs (AMD EPYC).", "r²SCAN+rVV10 single point on a slab in our DFT code, with a search for lower electronic states, 2 runs (100 to 119 atoms): 266 to 581 s each on 16 vCPUs (AMD EPYC, Intel Xeon).", "optB88-vdW single point on a slab in our DFT code, with a search for lower electronic states, 2 runs (100 to 119 atoms): 78 to 462 s each on 16 vCPUs (AMD EPYC, Intel Xeon).", "RPBE single point on a slab in our DFT code, with a search for lower electronic states, 2 runs (100 to 119 atoms): 54 to 93 s each on 16 vCPUs (AMD EPYC).", "searches for saddles and their ends with a learned potential, and not DFT (119 atoms): 28 s on one shared H100.", "a run of our DFT code that needed more memory (119 atoms): 839 s on 16 vCPUs (AMD EPYC).", "rev-vdW-DF2 single point on a slab in our DFT code, with a search for lower electronic states (119 atoms): 367 s on 32 vCPUs (AMD EPYC).", "rev-vdW-DF2 force constants of an adsorbate by finite differences in our DFT code, 4 runs (119 atoms): 772 to 3,211 s each on 16 vCPUs (AMD EPYC, Intel Xeon)."]}